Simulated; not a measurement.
{"formula": "KCu4AsS4", "space_group": "P2_1", "property": "relaxed structure and ground state", "method": {"name": "r²SCANh", "program": "dft", "in_general": "The crystal is relaxed with density functional theory in a plane-wave PAW code, using r²SCANh, a hybrid of r²SCAN with a tenth of exact exchange, with spin. DFT starts from a learned potential's guess (PET-MAD or PET-OMat) where that lies near the starting structure, and from the starting structure too where the guess goes far. A few collinear magnetic orders are tried wherever a moment survives, and the relaxation keeps the starting symmetry unless such an order lowers it. All this is at 0 K, for perfectly ordered crystals, without zero-point energy, spin–orbit coupling, a Hubbard U or long-range dispersion forces. Here r²SCAN relaxes each crystal first and searches its magnetic orders. r²SCANh then relaxes it again on a coarser k-mesh, and its energy is corrected to the usual mesh by the change that r²SCAN shows between the two. That leaves an error of about 2 meV per atom in an insulator, and up to 20 in a metal. Where both functionals give a crystal no moments and a gap of over 0.15 eV, and r²SCAN shows that the coarser mesh displaces its structure, that is corrected in the same way."}, "values": {"volume_Å3_per_atom": 19.47, "density_g_per_cm3": 4.23, "formation_energy_eV_per_atom": -0.511, "band_gap_eV": 2.17, "least_direct_gap_eV": 2.22, "magnetic_order": "none"}, "structure": {"cell": {"a": 6.53, "b": 6.4, "c": 9.579, "beta": 103.38}, "sites": [["K", "2a", 0.1764, 0, 0.1364], ["Cu", "2a", 0.1337, 0.4931, 0.3882], ["Cu", "2a", 0.2061, 0.1444, 0.5501], ["Cu", "2a", 0.4252, 0.1152, 0.8738], ["Cu", "2a", 0.481, 0.8596, 0.5102], ["As", "2a", 0.2989, 0.6355, 0.7495], ["S", "2a", 0.0374, 0.4439, 0.6017], ["S", "2a", 0.1152, 0.9028, 0.8086], ["S", "2a", 0.3397, 0.4359, 0.9485], ["S", "2a", 0.439, 0.6223, 0.3415]], "relaxed_in": "r²SCANh", "starting_structure": "a measured one from the Crystallography Open Database", "before_relaxation": {"space_group": "P2_1", "cell": {"a": 6.616, "b": 6.387, "c": 9.557, "beta": 103.38}, "sites": [["K", "2a", 0.1787, 0, 0.1367], ["Cu", "2a", 0.1379, 0.4965, 0.3891], ["Cu", "2a", 0.2065, 0.1414, 0.5634], ["Cu", "2a", 0.426, 0.1211, 0.8755], ["Cu", "2a", 0.4773, 0.8515, 0.5144], ["As", "2a", 0.2947, 0.6365, 0.7478], ["S", "2a", 0.035, 0.4436, 0.6034], ["S", "2a", 0.1169, 0.9042, 0.8069], ["S", "2a", 0.3341, 0.4398, 0.9491], ["S", "2a", 0.4385, 0.6191, 0.3415]]}}, "measured": ["Measured at an unlisted temperature: a = 6.616 Å, b = 6.387 Å, c = 9.557 Å and β = 103.38° (Yao et al., Journal of Solid State Chemistry, 2012; COD 1562758). The relaxed volume is 0.9% smaller. In the measured cell, the relaxed fractional coordinates put every atom within 0.13 Å of its measured place."], "notes_on_the_results": {"notes": ["Relaxed KCu₄AsS₄: space group P2_1, 20 atoms in the primitive cell, 19.47 Å³ per atom, 4.23 g/cm³", "Neighbours: K has 7 S at 3.13 to 3.61 Å, 2 Cu at 3.38 and 3.60 Å and 2 As at 3.46 and 3.63 Å [2 more S at 4.28 to 4.36 Å]. Cu1 has 4 S (1 at 2.26, 2 at 2.30 and 1 at 3.10 Å) and 3 Cu (1 at 2.61, 1 at 2.62 and 1 at 2.70 Å) [CuS₄, with angles of 86 to 131°; 1 more S at 3.70 Å]. Cu2 has 4 S (3 at 2.28 to 2.32 and 1 at 3.09 Å) and 4 Cu at 2.61 to 2.70 Å. Cu3 has 4 S at 2.29 to 2.43 Å [CuS₄ tetrahedron, angles 104 to 114°]. Cu4 has 2 S at 2.18 and 2.19 Å (170° apart), 3 Cu (1 at 2.62, 1 at 2.64 and 1 at 2.65 Å) and 1 As at 3.16 Å [1 more As at 3.61 Å]. As has 3 S (1 at 2.24, 1 at 2.26 and 1 at 2.30 Å), 2 Cu at 3.16 and 3.33 Å and 1 K at 3.46 Å. S1 has 4 Cu (3 at 2.28 to 2.32 and 1 at 3.10 Å), 1 As at 2.30 Å and 1 K at 3.16 Å. S2 has 1 As at 2.24 Å, 3 Cu (1 at 2.26, 1 at 2.40 and 1 at 3.09 Å) and 2 K at 3.13 and 3.32 Å. S3 has 1 As at 2.26 Å, 2 Cu at 2.29 and 2.32 Å and 3 K (1 at 3.30, 1 at 3.46 and 1 at 3.61 Å). S4 has 5 Cu at 2.18 to 2.43 Å and 1 K at 3.33 Å.", "DFT ends in this structure both from the starting structure and from a learned potential's guess. Those two relaxations were in r²SCAN, from whose result r²SCANh went on.", "Formation energy: −0.511 eV per atom, from bcc K (space group Im-3m), fcc Cu (space group Fm-3m), grey As (space group R-3m) and orthorhombic S₈ (space group Fddd).", "Magnetism: no moments.", "r²SCAN had relaxed the crystal to 19.36 Å³ per atom.", "Band gap (r²SCANh): 2.17 eV, indirect, from a point near k = (0.13, 0, −0.09) to the zone-boundary point k = (0, 0, 0.5). The least direct gap is 2.22 eV, at the zone-boundary point k = (0, 0, 0.5). On this structure r²SCAN's gap is 1.52 eV, and its least direct gap is 1.57 eV. Here k is in the reciprocal axes of the conventional cell."]}, "run_times": {"this_calculation": ["r²SCAN single point, 3 runs (20 atoms): from 16 s (12 k-points) to 46 s (24 k-points, spin-polarised) on 4 vCPUs (Intel Xeon), summing to 1.8 min.", "r²SCAN single point, 2 runs (20 atoms, 96 k-points): 12 to 20 s each on 16 vCPUs (AMD EPYC).", "r²SCAN relaxation, 2 runs (20 atoms): 12 s (18 k-points, 6 steps) and 37 s (24 k-points, 7 steps) on 16 vCPUs (Intel Xeon).", "r²SCANh relaxation (20 atoms, 12 k-points, 7 steps): 66 s on 16 vCPUs (AMD EPYC).", "r²SCAN single point with band energies, 2 runs (20 atoms, 24 k-points): 18 s (bands at 32 k-points) and 32 s (bands at 84 k-points) on 16 vCPUs (Intel Xeon).", "r²SCAN single point with band energies (20 atoms, 24 k-points, bands at 10 k-points): 36 s on 4 vCPUs (Intel Xeon).", "r²SCANh single point with band energies (20 atoms, 24 k-points, bands at 3 k-points): 69 s on 16 vCPUs (AMD EPYC).", "Together these used 81 vCPU-minutes."]}}